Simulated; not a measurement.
{"formula": "Pd5AlSi", "space_group": "P4/mmm", "property": "surface energy and work function", "of": {"face": "(1 0 1)", "terminations": ["Pd, with Pd at 0.72 Å and Pd at 0.97 Å beneath it as cut", "Pd, with Pd at 0.25 Å and AlSi at 0.97 Å beneath it as cut"]}, "method": {"name": "r²SCAN on a slab", "program": "dft", "known_error": "In our r²SCAN tests, work functions were 0.2 eV too low on average and up to 0.7 (37 faces of 16 crystals), and five elements' mean surface energies within 21% of measurement; compounds' are untested."}, "notes": ["The surface stress is rough: in our test on one face of a metal, it went from 0.8 to 1.9 N/m with the mesh and the thickness.", "The cut breaks 29.4 Pd–Pd (2.75 to 2.87 Å), 13.1 Pd–Al (2.75 to 2.78 Å) and 6.5 Pd–Si (2.43 Å) bonds per nm², for the two new faces together.", "The slab's two sides differ, so its energy and stress are their means, and any pair of numbers is in the order of the terminations.", "The slab is bare and stoichiometric. A learned potential (PET-OMat) chose its cut and starting positions, from which r²SCAN relaxed it, with its middle held. A reconstruction may have been missed, and no other thickness was tried."], "structure": {"cell": {"a": 3.926, "c": 6.729}, "sites": [["Pd", "1a", 0, 0, 0], ["Pd", "4i", 0, 0.5, 0.2866], ["Al", "1c", 0.5, 0.5, 0], ["Si", "1b", 0, 0, 0.5]], "relaxed_in": "r²SCAN", "starting_structure": "a calculated one from the Alexandria database", "slab": {"atoms": 28, "thickness_A": 13.6, "surface_cell": {"a": 3.93, "b": 7.79, "gamma": 90.0}}}, "values": {"mean_surface_energy_J_per_m2": 1.6, "work_function_eV": [4.4, 4.52], "mean_tensile_surface_stress_averaged_over_directions_N_per_m": 1.9, "outer_atoms_move_out_from_slab_middle_A": [{"Pd": -0.15}, {"Pd": -0.15}]}, "ground_state": {"method": "r²SCAN", "program": "dft", "energy_above_hull_meV_per_atom": 22, "magnetic_order": "none"}, "notes_on_the_results": {"notes": ["Another cut of this face gives 1.58 J/m²."]}, "run_times": {"this_property": ["The learned potential PET-OMat, first guess at the structure, which DFT may not use (7 atoms): 9 s on 4 vCPUs (AMD EPYC).", "The learned potential PET-OMat, screening and relaxations of candidate slabs, 3 runs (at most 112 atoms): from 57 s (1 face) to 4.3 min (13 faces) on 16 vCPUs (AMD EPYC), summing to 6.2 min.", "r²SCAN relaxation in a fixed cell, 5 runs (cell with vacuum): from 22 s (28 atoms, 49 k-points, 4 steps) to 50 s (28 atoms, 60 k-points, 5 steps) on 16 vCPUs, summing to 3.2 min.", "r²SCAN single point, 8 runs: from 17 s (28 atoms, 100 k-points, cell with vacuum) to 97 s (28 atoms, 98 k-points, cell with vacuum) on 16 vCPUs, summing to 6.8 min.", "r²SCAN single point, 2 runs (7 atoms): 45 s (2,142 k-points) and 72 s (1,960 k-points) on 4 vCPUs (Intel Xeon).", "Together these used 4.5 vCPU-hours.", "These runs were for 5 cuts of its faces together."]}}